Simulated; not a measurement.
{"material": "amorphous SiO₂/largely crystalline HfO₂ with an oxide layer of 75% P and 25% Ga", "family": "dipole layers between amorphous silica and largely crystalline hafnia", "design": {"dopant": "P", "codopant": "Ga", "share": 25}, "added_cations_1e14_per_cm2": {"Ga": 1.81, "P": 5.44}, "method": "Learned potentials made this structure. NEP89 quenched the two films, and PET-MAD relaxed them, and then, with every mass set to 25 u, melted the middle of the stack at 5000 K, held it at 3200 K for 4.5 ps, cooled it to 1400 K in 9 ps and then to 100 K, and relaxed it. r²SCAN at 500 eV (PAW, Γ point, dipole correction) then relaxed it for up to 12 steps, towards 0.12 eV/Å. Atoms tagged 0 stayed where the potentials put them, and those tagged 2 moved as one body. The undoped stacks' and crystalline oxides' values were calculated beforehand in the DFT code, with the same PAW files. A threshold shift is the vacuum step of a blank, which is the same stack with a layer of HfO₂, less this stack's. In trials with P alone, no chain of bonds joined the silica to the hafnia in 3 of 16 cells. The shift of such a cell is that of two separate faces with the oxide between them, and not of a bonded gate stack.", "check_against_measurements": "This method missed its check: for six elements, differences between mean shifts were 0.32 V off, where 0.25 was allowed and predicting no change gives 0.44. That supports a large change's direction, and not its size. The other quantities are unchecked. No measured shift was compared for Ga. No measured shift was compared for P.", "limits": "There is no silicon channel, gate metal or fixed charge, and the layer was put at the interface by hand. The potentials have no explicit long-range electrostatics. PET-MAD's energies favour large dipoles more than r²SCAN's do, so it probably exaggerates differences between layers. The slab's free faces can set its gap. The melt's height is fixed by an assumed volume for each oxide, which the added thickness mostly repeats.", "note": "This is one small glass. Its step scatters from glass to glass by 0.6 to 1.2 V, depending on the layer, so only the mean of many is a prediction. A state's shares are as the DFT code divides it among the atoms, and another division would give other shares.", "zero_of_the_shifts": "The blank only adds HfO₂ to HfO₂, which should shift nothing, yet its vacuum step lies 0.26 ± 0.05 V from that of the stack with no layer, for an unknown cause. So the zero of these shifts is unsure by about that much, and those from the blank were mostly more negative than the measured ones.", "threshold_shift_of_all_cells_V": {"mean": -0.287, "standard_error": 0.1, "cells": 124, "mean_from_the_stack_with_no_layer": -0.021}, "r2SCAN": {"vacuum_step_hafnia_less_silica_eV": -1.227, "slab_gap_eV": 3.516, "highest_filled_state_shares": {"Si": 0.08, "O": 0.92, "Hf": 0.0, "Ga": 0.0, "P": 0.0}, "lowest_empty_state_shares": {"Si": 0.07, "O": 0.54, "Hf": 0.04, "Ga": 0.34, "P": 0.01}, "threshold_shift_V": -0.686, "largest_force_left_eV_per_angstrom": 0.085, "dopants": {"Ga": {"effective_coordination_number": 3.82, "oxygen_bond_angstrom": 1.851, "share_of_its_oxygens_on_Si": 0.5, "share_of_its_oxygens_on_Hf": 0.5}, "P": {"effective_coordination_number": 3.9, "oxygen_bond_angstrom": 1.536, "share_of_its_oxygens_on_Si": 0.05, "share_of_its_oxygens_on_Hf": 0.76}}, "Si_O_Si_bridges": 46, "oxygens_on_one_Si": 5, "O_O_bonds": 0}, "structure_from_the_learned_potentials": {"cell_angstrom": [10.5, 10.5, 30.0], "elements": "Si Si O O O O Si Si O Si Si Si O O Si O O O O O Si Si Si O Si Si O O Si Si O Si O O O O O Si Si O O O O O O O O O O O Si O Si O O O Si O O O Si O O O O O O O O Si Si O O O O O O O O Hf Hf O Hf Hf O O Hf O O Hf Hf O O O Hf O O O O O O O Hf O O Hf Hf Hf Hf O O Hf Hf O O O Hf Hf O O O O O O Hf O O Hf Hf O O O O Hf O O Hf O O O Hf O Hf O O Ga O O O O O O P O P O O P P O O O P O P O O O O Ga", "tags": "01010001011101111101010101100000111011110001101110110101101000011001101012222211222222211221121212121111111222211221222111212212121221111122111111111111111111111111111111", "positions_angstrom": [[0.085, 1.847, 6.327], [1.057, 8.158, 9.335], [5.733, 1.923, 8.989], [1.445, 2.519, 10.658], [9.48, 2.924, 5.696], [9.494, 8.159, 6.267], [8.336, 3.964, 6.322], [1.059, 8.982, 12.256], [6.788, 7.422, 6.037], [2.981, 2.232, 11.309], [6.945, 1.842, 10.036], [3.76, 10.162, 12.965], [6.843, 3.628, 5.748], [3.337, 6.419, 11.652], [4.563, 7.482, 11.368], [1.708, 5.268, 13.674], [5.866, 6.686, 11.876], [10.041, 9.42, 12.573], [8.656, 5.58, 6.218], [8.203, 7.386, 12.889], [0.212, 9.227, 6.618], [1.152, 4.011, 9.744], [4.4, 2.756, 8.594], [9.51, 3.151, 12.653], [8.275, 7.118, 6.699], [8.739, 7.296, 9.792], [1.416, 9.006, 10.674], [4.267, 8.167, 5.255], [3.259, 9.254, 6.006], [3.869, 7.798, 8.374], [1.657, 8.867, 5.894], [5.261, 3.991, 6.009], [7.236, 2.083, 13.208], [8.118, 6.063, 10.641], [1.083, 7.377, 12.667], [4.216, 2.88, 5.384], [4.33, 8.797, 12.251], [6.595, 0.673, 12.683], [7.394, 6.22, 12.092], [3.866, 2.996, 10.177], [1.594, 2.156, 5.778], [10.28, 0.24, 6.131], [2.362, 7.375, 8.802], [4.683, 7.846, 9.79], [2.101, 9.827, 13.119], [8.092, 7.309, 8.319], [8.412, 1.533, 9.388], [3.41, 0.756, 11.651], [7.291, 3.202, 10.892], [3.715, 9.208, 7.576], [7.909, 3.322, 12.402], [8.413, 8.66, 10.651], [5.203, 6.975, 5.934], [7.479, 4.813, 12.897], [8.313, 3.641, 7.903], [7.56, 9.909, 13.01], [8.544, 8.862, 12.282], [0.012, 2.103, 7.928], [10.359, 7.109, 9.682], [4.516, 6.73, 7.374], [3.172, 1.799, 6.055], [5.078, 5.465, 5.309], [3.427, 1.845, 7.666], [2.048, 4.345, 8.564], [10.034, 3.795, 9.797], [3.462, 0.288, 5.498], [4.916, 3.97, 7.621], [6.298, 5.692, 16.05], [6.542, 0.679, 11.065], [9.313, 2.744, 8.796], [1.906, 6.053, 12.242], [0.502, 9.185, 8.236], [2.752, 0.831, 18.956], [4.401, 4.27, 22.932], [1.924, 2.515, 24.69], [4.733, 6.02, 24.744], [9.983, 2.512, 24.744], [1.925, 6.017, 24.69], [9.55, 9.607, 18.596], [1.897, 4.082, 20.598], [3.29, 9.517, 23.217], [7.173, 9.518, 24.688], [5.878, 7.766, 24.318], [0.627, 4.262, 24.319], [4.401, 0.768, 22.933], [1.873, 7.767, 22.731], [0.626, 7.763, 24.318], [3.604, 9.047, 17.258], [2.427, 7.864, 15.368], [0.629, 0.763, 24.319], [8.541, 9.516, 23.216], [8.138, 1.813, 17.931], [8.324, 6.067, 20.974], [9.653, 0.764, 22.932], [4.447, 5.59, 19.579], [7.124, 7.763, 22.731], [3.095, 9.67, 20.96], [1.924, 9.515, 24.69], [2.984, 5.8, 20.943], [7.175, 6.018, 24.691], [0.316, 4.722, 19.502], [4.857, 7.622, 15.605], [7.079, 4.436, 20.706], [8.406, 7.322, 17.69], [0.1, 10.083, 20.781], [4.133, 9.712, 19.241], [10.004, 6.338, 18.712], [3.29, 6.019, 23.217], [5.876, 0.766, 24.319], [4.732, 9.516, 24.743], [7.171, 2.515, 24.688], [1.756, 0.743, 20.674], [9.484, 8.813, 16.662], [9.984, 6.014, 24.741], [1.873, 4.266, 22.733], [5.312, 0.649, 19.732], [8.54, 2.513, 23.218], [8.541, 6.014, 23.216], [4.73, 2.519, 24.745], [8.395, 2.952, 20.606], [0.574, 2.386, 20.304], [0.531, 7.244, 17.315], [9.651, 4.262, 22.933], [5.346, 3.727, 20.095], [3.291, 2.518, 23.216], [7.123, 0.765, 22.732], [8.773, 4.685, 18.058], [5.876, 4.267, 24.32], [2.567, 3.756, 14.908], [7.121, 4.268, 22.734], [3.098, 4.055, 19.003], [1.873, 0.768, 22.732], [9.652, 7.765, 22.929], [6.771, 7.469, 20.685], [4.651, 1.075, 17.225], [5.147, 8.008, 19.647], [4.317, 2.258, 19.111], [3.086, 2.412, 21.064], [4.402, 7.768, 22.93], [9.983, 9.514, 24.743], [9.625, 2.985, 19.021], [3.874, 9.782, 14.799], [0.964, 6.587, 15.372], [5.64, 5.986, 21.32], [10.292, 7.737, 20.07], [0.694, 3.335, 12.257], [3.977, 5.293, 15.185], [1.366, 4.759, 16.089], [8.305, 9.097, 20.779], [5.386, 3.333, 17.487], [4.263, 6.146, 17.547], [9.172, 1.829, 15.639], [5.203, 2.236, 16.441], [0.305, 2.106, 17.518], [7.967, 1.27, 16.538], [0.248, 10.455, 16.145], [7.961, 10.26, 16.383], [4.816, 6.115, 16.141], [3.651, 8.686, 15.8], [1.184, 4.96, 11.228], [5.146, 0.529, 13.319], [6.549, 5.841, 19.104], [9.674, 9.149, 20.043], [2.504, 2.981, 12.795], [0.208, 1.48, 16.14], [9.829, 7.646, 15.121], [6.669, 1.862, 15.853], [4.297, 2.645, 15.286], [1.179, 2.131, 15.16], [7.379, 5.777, 17.495]]}, "structure_after_r2SCAN": {"cell_angstrom": [10.5, 10.5, 30.0], "elements": "Si Si O O O O Si Si O Si Si Si O O Si O O O O O Si Si Si O Si Si O O Si Si O Si O O O O O Si Si O O O O O O O O O O O Si O Si O O O Si O O O Si O O O O O O O O Si Si O O O O O O O O Hf Hf O Hf Hf O O Hf O O Hf Hf O O O Hf O O O O O O O Hf O O Hf Hf Hf Hf O O Hf Hf O O O Hf Hf O O O O O O Hf O O Hf Hf O O O O Hf O O Hf O O O Hf O Hf O O Ga O O O O O O P O P O O P P O O O P O P O O O O Ga", "tags": "01010001011101111101010101100000111011110001101110110101101000011001101012222211222222211221121212121111111222211221222111212212121221111122111111111111111111111111111111", "positions_angstrom": [[0.085, 1.847, 6.327], [1.054, 8.15, 9.328], [5.733, 1.923, 8.989], [1.445, 2.409, 10.618], [9.48, 2.924, 5.696], [9.494, 8.159, 6.267], [8.336, 3.964, 6.322], [1.084, 8.875, 12.255], [6.788, 7.422, 6.037], [2.985, 2.094, 11.253], [6.953, 1.821, 10.018], [3.799, 10.026, 12.917], [6.843, 3.628, 5.748], [3.388, 6.294, 11.615], [4.603, 7.364, 11.33], [1.818, 5.134, 13.663], [5.904, 6.563, 11.824], [10.076, 9.308, 12.638], [8.656, 5.58, 6.218], [8.18, 7.353, 12.902], [0.212, 9.227, 6.618], [1.186, 3.931, 9.737], [4.4, 2.756, 8.594], [9.537, 3.044, 12.634], [8.275, 7.118, 6.699], [8.768, 7.265, 9.78], [1.382, 9.0, 10.668], [4.267, 8.167, 5.255], [3.259, 9.254, 6.006], [3.869, 7.798, 8.374], [1.657, 8.867, 5.894], [5.261, 3.991, 6.009], [7.223, 2.048, 13.175], [8.183, 6.026, 10.641], [1.125, 7.262, 12.568], [4.216, 2.88, 5.384], [4.385, 8.675, 12.214], [6.606, 0.627, 12.651], [7.439, 6.162, 12.082], [3.869, 2.931, 10.185], [1.594, 2.156, 5.778], [10.28, 0.24, 6.131], [2.362, 7.375, 8.802], [4.706, 7.796, 9.771], [2.15, 9.703, 13.109], [8.092, 7.309, 8.319], [8.417, 1.52, 9.368], [3.418, 0.618, 11.585], [7.303, 3.177, 10.88], [3.715, 9.208, 7.576], [7.939, 3.268, 12.384], [8.461, 8.622, 10.658], [5.203, 6.975, 5.934], [7.562, 4.764, 12.894], [8.313, 3.641, 7.903], [7.599, 9.891, 12.984], [8.571, 8.812, 12.29], [0.012, 2.103, 7.928], [10.381, 7.07, 9.642], [4.516, 6.73, 7.374], [3.172, 1.799, 6.055], [5.078, 5.465, 5.309], [3.427, 1.845, 7.666], [2.1, 4.302, 8.581], [10.059, 3.766, 9.8], [3.462, 0.288, 5.498], [4.916, 3.97, 7.621], [6.471, 5.489, 15.906], [6.556, 0.646, 11.035], [9.313, 2.744, 8.796], [1.967, 5.94, 12.236], [0.502, 9.185, 8.236], [2.979, 0.547, 18.826], [4.648, 3.989, 22.785], [2.172, 2.234, 24.542], [4.98, 5.739, 24.596], [10.23, 2.231, 24.597], [2.172, 5.736, 24.543], [9.76, 9.333, 18.491], [2.122, 3.808, 20.453], [3.538, 9.236, 23.069], [7.42, 9.237, 24.541], [6.126, 7.485, 24.171], [0.874, 3.981, 24.172], [4.648, 0.487, 22.785], [2.12, 7.486, 22.584], [0.873, 7.482, 24.171], [3.779, 8.794, 17.161], [2.539, 7.614, 15.332], [0.876, 0.482, 24.172], [8.788, 9.234, 23.069], [8.319, 1.529, 17.818], [8.61, 5.806, 20.689], [9.9, 0.483, 22.784], [4.664, 5.301, 19.428], [7.371, 7.482, 22.584], [3.309, 9.382, 20.825], [2.172, 9.234, 24.542], [3.238, 5.509, 20.813], [7.422, 5.737, 24.544], [0.508, 4.445, 19.401], [4.994, 7.398, 15.464], [7.295, 4.144, 20.551], [8.517, 7.058, 17.68], [0.293, 9.902, 20.65], [4.34, 9.421, 19.121], [10.058, 6.054, 18.81], [3.537, 5.738, 23.07], [6.123, 0.485, 24.172], [4.98, 9.235, 24.596], [7.418, 2.234, 24.541], [1.991, 0.481, 20.544], [9.626, 8.506, 16.607], [10.231, 5.732, 24.594], [2.12, 3.985, 22.586], [5.533, 0.353, 19.593], [8.787, 2.232, 23.07], [8.788, 5.733, 23.069], [4.978, 2.238, 24.597], [8.633, 2.672, 20.479], [0.818, 2.119, 20.152], [0.641, 6.91, 17.369], [9.898, 3.981, 22.785], [5.566, 3.43, 19.985], [3.538, 2.237, 23.069], [7.37, 0.484, 22.585], [8.944, 4.385, 17.953], [6.123, 3.986, 24.173], [2.741, 3.509, 14.804], [7.368, 3.986, 22.586], [3.319, 3.776, 18.856], [2.12, 0.487, 22.584], [9.899, 7.484, 22.782], [6.997, 7.202, 20.521], [4.824, 0.848, 17.087], [5.37, 7.726, 19.511], [4.546, 1.964, 18.99], [3.323, 2.139, 20.918], [4.649, 7.487, 22.783], [10.23, 9.232, 24.596], [9.847, 2.694, 18.886], [3.972, 9.558, 14.724], [1.125, 6.27, 15.492], [5.921, 5.707, 21.185], [10.584, 7.536, 20.017], [0.72, 3.224, 12.236], [4.138, 5.071, 15.054], [1.57, 4.402, 16.058], [8.537, 8.833, 20.667], [5.653, 3.081, 17.374], [4.438, 5.907, 17.411], [9.352, 1.511, 15.525], [5.411, 2.002, 16.323], [0.491, 1.767, 17.403], [8.15, 0.97, 16.432], [0.414, 10.127, 16.024], [8.124, 9.955, 16.301], [4.986, 5.892, 16.002], [3.778, 8.442, 15.7], [1.233, 4.834, 11.24], [5.15, 0.447, 13.269], [6.723, 5.526, 18.952], [9.912, 8.909, 19.946], [2.535, 2.829, 12.742], [0.39, 1.152, 16.016], [9.972, 7.258, 15.127], [6.858, 1.56, 15.735], [4.502, 2.456, 15.19], [1.346, 1.827, 15.043], [7.562, 5.478, 17.35]]}, "run_times": ["melt and quench of 2 cells with the learned potential PET-MAD, 64 runs (170 atoms): 2,056 to 5,456 s each on 4 vCPUs (AMD EPYC, Intel Xeon).", "r²SCAN relaxation, 127 runs (170 atoms): 117 to 1,226 s each on 16 vCPUs (AMD EPYC, Intel Xeon).", "HSE06 single point, 4 runs (170 atoms): 515 to 1,251 s each on 16 vCPUs (AMD EPYC, Intel Xeon)."]}